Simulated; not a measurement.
{"film": "amorphous In–Ga oxide (In:Ga = 1:5)", "defect": "two H in an oxygen vacancy", "method": "Plane-wave PAW DFT in VASP 6.6.1, with the potentials In_d, Ga_d_GW, Zn, O and H, at 450 eV, in a periodic amorphous cell of about 72 metal atoms, made self-consistent at the one k-point (¼, ¼, ¼). Each run begins with a rough one in PBEsol, which in a charged cell gives a BRMIX warning, as it starts from neutral atoms. Every run is a single point at a structure that r²SCAN relaxed in our DFT code, in a cell that a learned potential had quenched. A defect's structure is a minimum from a search about one site. It needn't be the lowest there, nor its charge the stable one. The cell has one defect for about 100 O, and a uniform background cancels any charge. Its O are matched to the perfect film's by the least movement, which also names any vacant site, and a distance from the defect is from the nearest of that site and its H. r²SCAN and LAK are meta-GGAs, and HSE06 is a screened hybrid. A shift is a core electron's binding energy, as XPS sees it, less its element's mean in the perfect cell. An initial-state shift has no hole, and is that of the depth of r²SCAN's 1s level, for the metals too. A shift with the hole comes from the cost in total energy of taking an electron from one atom's O 1s, In 3d, Ga 2p or Zn 2p shell and out of the cell, while the valence electrons relax, without spin, and the atoms and the other core electrons are held. That cost less the 1s level's depth is set against its mean over eight O, or two atoms of that metal, drawn at random from the perfect cell, and the difference is added to the initial-state shift. A defect's cell is aligned with the perfect one on the levels of the half of the atoms that lie furthest from the defect. The atoms described are any hydroxyl's O, the nearest metal to any H on metal and, where electrons are trapped, the nearby metal or pair of metals whose spheres gain most s electrons in r²SCAN. Beside an H, those must also match the metals that hold the electrons in our DFT code. If that leaves no O or no metal, the most changed one is added, which is that within 4 Å whose 1s level the defect moves most, up or down. In, Ga and Zn count as bonded to O within 2.65, 2.35 and 2.5 Å, and to H within 2.45, 2.2 and 2.25, and H to O within 1.3.", "film's_making": "The film is modelled by 8 cubic, periodic and stoichiometric cells of 180 atoms, with no surface and no hydrogen of their own. A learned potential cooled each from a melt, at 10 K/ps from 1,900 to 700 K, at no pressure. r²SCAN relaxed the cells to zero pressure, though a cube keeps a shear stress of about 1 GPa, and aged them: it put a vacancy (neutral, and +2) or a proton at each O, or a hydride beside each metal atom, relaxed, undid that and relaxed again, and kept any form that was over 0.04 eV lower with no O–O or metal–metal bond. A wider search can still find lower ones. A sputtered or ALD film isn't made so, and its structure may differ.", "known_errors": "An initial-state shift can have the wrong sign beside a defect: in our first 450 or so defects, r²SCAN's hole added 0.4 to 1.0 eV at a hydroxyl, and took 0.3 to 1.0 eV from a metal with trapped electrons, 0.2 ± 0.1 from a hydride's metal and 0.1 ± 0.2 from an O beside a vacancy. Beside a charged defect that was alone, with no free carriers, the shifts would be roughly 0.2 eV higher for each positive charge and lower for each negative one, which can be 100% of them, and that isn't added. The few drawn atoms leave the zero of the shifts with a hole unsure by about 0.04 eV, or 8% of a shift of 0.5 eV. In five defects' cells, a cutoff of 600 eV or four k-points moved r²SCAN's shifts by at most 0.01 eV, or 2% of their mean size. Between gases, such shifts were within about 5% of those of PySCF with all electrons, though each metal had only two or three gases. No larger cell was tried, and no second code has repeated a film.", "lab_check": "Against hydroxyls' measured O 1s shifts in eight crystalline hydroxides and oxyhydroxides, r²SCAN's were 14% (0.16 eV) off on average, mostly too small, which passes our bar of 25%. LAK's and HSE06's were 12% off. In amorphous InGaZnO₄, ZnGa₂O₄ and ZnAl₂O₄, seven separations of O 1s from a metal's line, less the same in that metal's own oxide, were 92% (0.23 eV) off in r²SCAN, which misses that bar, though the sources themselves scatter by 0.1 to 0.3 eV. The shifts of metal–metal bonds in GaSe and InSe had the right sign and were 33% too small, but are too few for a test. No shift at a vacancy or a hydride was checked.", "series": "XPS shifts: pairs of H in oxygen vacancies in amorphous In–Ga oxide (In:Ga = 1:5)", "cell": {"name": "cell 8, site 99", "atoms_with_no_defect": "In12 Ga60 O108", "side_Å": 12.98, "film's_density_g/cm³": 5.5}, "charge": "+2", "hydrogen_is": "one H on metal and a hydroxyl", "metals_about_the_vacant_site_in_the_perfect_film": "InGa2", "atoms_within_4_Å_of_the_defect_or_described_below,_by_their_numbers_in_this_cell,_xyz_in_Å": "the vacant site: -0.12 0.31 -0.03; H 179: 0.00 0.00 0.00; H 180: 1.42 0.18 1.75; O 120: 0.73 0.10 2.45; Ga 26: 0.60 -0.26 -1.68; Ga 41: -0.95 -0.23 1.52; O 136: 2.75 -0.23 0.60; In 5: -1.40 2.20 -0.44; O 132: -0.05 1.59 -1.99; O 74: -2.26 -1.04 0.32; O 89: -1.56 1.52 1.69; O 178: 1.27 -1.96 -1.12; Ga 58: 2.20 -1.98 0.43; O 176: 1.06 -2.52 1.84; In 7: 1.16 1.29 4.28; Ga 38: 1.61 -1.93 3.66; In 10: 4.24 0.03 2.20; O 108: -0.83 -1.03 -2.57; O 94: 3.25 1.60 3.62; Ga 66: -2.01 -1.81 -1.37; Ga 68: 3.36 1.25 -0.47; O 140: 3.52 -1.61 3.23; O 98: 4.08 1.92 1.15; O 151: 2.34 0.39 -2.22; O 129: 1.76 -0.61 4.91; O 165: -3.13 1.24 -1.26; O 100: -0.24 3.61 0.74; Ga 53: 1.60 2.14 -2.54; O 111: -1.90 -1.14 2.84; O 72: 2.41 2.76 -1.01; Ga 37: 3.59 3.11 2.47; Ga 12: -3.86 -0.12 -0.21; O 102: -1.24 -3.43 -1.10; O 95: 0.48 3.25 3.90; Ga 23: 0.46 -3.43 -1.85; O 79: -0.77 0.63 5.02", "atoms": [{"line": "O 1s of atom 120", "is": "a hydroxyl's O", "neighbours_(and_how_many_O_each_metal_has)": "Ga at 1.95 Å (4 O), In at 2.23 Å (6 O); H at 0.982 Å", "from_the_defect_Å": 0.98, "in_the_perfect_film": "Ga at 1.86 Å (4 O), Ga at 1.94 Å (6 O), In at 2.13 Å (6 O)", "moved_from_there_Å": 0.33, "initial-state_shift_in_r²SCAN_eV": 0.79, "of_which_the_change_from_the_perfect_film_eV": 1.35, "shift_with_the_hole_eV": {"r²SCAN": 1.16, "LAK": 1.3, "HSE06": 1.17}}, {"line": "Ga 2p of atom 26", "is": "the nearest metal to an H on metal", "neighbours": "O at 1.86, 1.91, 1.93 and 1.98 Å; H at 1.80 Å; nearest metal Ga at 2.74 Å", "from_the_defect_Å": 1.8, "in_the_perfect_film": "O at 1.87, 1.89, 1.93, 1.97 and 2.04 Å; nearest metal Ga at 2.74 Å", "moved_from_there_Å": 0.06, "initial-state_shift_in_r²SCAN_eV": 0.54, "of_which_the_change_from_the_perfect_film_eV": 0.43, "shift_with_the_hole_eV": {"r²SCAN": 0.34, "LAK": 0.35, "HSE06": 0.37}}], "other_atoms_within_4_Å": {"columns": "the atom (and its neighbours), its distance from the defect in Å, its initial-state shift in r²SCAN, and the change in that from the perfect film, in eV", "rows": ["Ga 41 (4 O and 1 H, was 4 O) 1.81 0.42 0.65", "O 136 (InGa2) 1.81 0.47 0.16", "In 5 (5 O) 2.32 0.53 0.28", "O 132 (InGa2) 2.34 0.41 0.42", "O 74 (Ga3) 2.51 0.43 0.47", "O 89 (InGa3, was Ga3) 2.55 0.27 0.44", "O 178 (Ga3) 2.59 0.39 0.14", "Ga 58 (4 O) 2.66 0.32 0.09", "O 176 (Ga3) 2.73 0.47 0.17", "In 7 (6 O) 2.77 -0.11 0.17", "Ga 38 (5 O, was 6 O) 2.85 0.05 0.32", "In 10 (6 O, was 5 O) 2.86 -0.03 -0.22", "O 108 (Ga3) 2.89 0.24 0.17", "O 94 (In2Ga2) 2.98 0.57 -0.07", "Ga 66 (4 O) 3.03 0.13 0.17", "Ga 68 (5 O) 3.13 0.26 0.05", "O 140 (In3Ga) 3.13 -0.01 -0.12", "O 98 (InGa2) 3.24 -0.06 -0.01", "O 151 (Ga4) 3.25 0.49 0.07", "O 129 (In2Ga) 3.27 -1.01 0.28", "O 165 (InGa2) 3.38 0.29 0.09", "O 100 (InGa2) 3.40 -0.09 0.09", "Ga 53 (4 O) 3.55 0.43 0.23", "O 111 (Ga3) 3.60 0.32 0.44", "O 72 (InGa2) 3.66 0.35 -0.02", "Ga 37 (4 O) 3.71 0.17 -0.08", "Ga 12 (5 O) 3.77 0.27 0.02", "O 102 (Ga3) 3.81 0.42 0.18", "O 95 (InGa2) 3.86 0.21 0.09", "Ga 23 (4 O) 3.92 0.04 0.06", "O 79 (InGa2) 3.96 -0.21 0.15"]}, "initial-state_shifts_in_r²SCAN_of_the_cell's_106_O_other_than_a_hydroxyl's": {"mean_change_from_the_perfect_film_of_the_19_within_4_Å_eV": 0.17, "greatest_eV": {"here": 0.89, "at_the_same_sites_in_the_perfect_film": 0.89}, "number_over_+0.8_eV": {"here": 1, "at_the_same_sites_in_the_perfect_film": 1}}, "rough_addition_to_the_shifts_beside_the_defect_if_it_were_alone,_with_no_background_or_free_carriers,_as_a_point_charge_in_the_film's_calculated_static_permittivity_eV": 0.44, "mean_seconds_for_one_hole_on_16_vCPUs,_with_the_last_two_starting_from_r²SCAN's_orbitals": {"the start in PBEsol": 312, "r²SCAN": 404, "LAK": 505, "HSE06": 3094}, "run_times": ["r²SCAN ground state, with core levels and field gradients, in VASP, 2 runs (180 to 181 atoms): 735 to 777 s each on 16 vCPUs (AMD EPYC, Intel Xeon).", "single points with a core hole in r²SCAN, then LAK, then HSE06, in VASP, 2 runs (181 atoms): 4,027 to 4,606 s each on 16 vCPUs (AMD EPYC, Intel Xeon).", "LAK ground state, with core levels and field gradients, in VASP (181 atoms): 865 s on 16 vCPUs (Intel Xeon).", "HSE06 ground state, with core levels and field gradients, in VASP (181 atoms): 3,912 s on 16 vCPUs (AMD EPYC)."]}